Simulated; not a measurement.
{"formula": "Mn3F10", "space_group": "P-1", "property": "altermagnetism and spin splitting", "method": {"name": "r²SCAN+U (U = 1.7 eV on Mn)", "program": "dft", "known_error": "Its classing of a given order agreed with a second analysis for all 137 antiferromagnets in our tests, so it is as sure as the calculated order and structure."}, "notes": ["The remaining notes are on the crystal's structure and ground state.", "In our tests on five chlorides and bromides, the gap in r²SCAN with a U was up to 1.5 eV too narrow. We have tested no fluoride, whose gap may be several eV too narrow.", "r²SCAN+U can choose the wrong magnetic order, or give one to a crystal that really has none."], "values": {"is_altermagnet": false, "largest_spin_moment_within_a_sphere_μB": 3.3}, "structure": {"cell": {"a": 6.231, "b": 7.494, "c": 9.498, "alpha": 111.33, "beta": 108.66, "gamma": 92.2}, "sites": [["Mn", "2i", 0.0688, 0.4845, 0.662], ["Mn", "2i", 0.1933, 0.0288, 0.8817], ["Mn", "2i", 0.2547, 0.9845, 0.4941], ["F", "1a", 0, 0, 0], ["F", "1d", 0.5, 0, 0], ["F", "2i", 0.0081, 0.2057, 0.5456], ["F", "2i", 0.0945, 0.5471, 0.2318], ["F", "2i", 0.1142, 0.9648, 0.2867], ["F", "2i", 0.1149, 0.7472, 0.759], ["F", "2i", 0.1952, 0.507, 0.508], ["F", "2i", 0.2519, 0.2767, 0.9776], ["F", "2i", 0.3314, 0.0245, 0.7079], ["F", "2i", 0.3284, 0.4686, 0.7847], ["F", "2i", 0.5123, 0.8223, 0.4625]], "relaxed_in": "r²SCAN+U (U = 1.7 eV on Mn)", "starting_structure": "a calculated one from the Materials Project"}, "ground_state": {"method": "r²SCAN+U", "program": "dft", "energy_above_hull_meV_per_atom": 89, "magnetic_order": "antiferromagnetic"}, "notes_on_the_results": {"notes": ["In the calculated order, spins are opposed in all of the Mn1–Mn1 pairs at 3.02 Å and in none of the Mn3–Mn3 pairs at 3.02 Å. An element's sites are numbered as they come in the structure. The real crystal's pattern can be another.", "It isn't an altermagnet, since a translation takes one spin's atoms to the other's, which makes the two spins' bands the same at every k-point. None of the orders that were searched is one."]}}